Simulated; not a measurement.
{"formula": "Li4EuN2", "space_group": "I4_1/amd", "property": "magnetic ground state among collinear orders", "method": {"name": "r²SCAN", "program": "dft", "known_error": "On compounds whose moments are Eu's in our tests, it told rightly whether a magnet has a net moment or is an antiferromagnet in 40 of 65, gave a net moment to 25 of the 51 antiferromagnets, and gave moments to all 6 that have no magnetic order. Its competing phases and elements may have used any of our builds. Put on one zero, their energies agreed within 0.13 meV per atom in nine of ten, but about one magnetic run in fifty ended in another state."}, "notes": ["The moments are spins alone, and a site's is that within a sphere whose radius is about 0.4 of its atom's shortest bond.", "The polarisation is averaged over about 0.1 eV.", "r²SCAN can make the volume of a compound of divalent Eu 5% too small. It also binds trivalent Eu too weakly, by about 0.6 eV for each Eu atom beyond its usual error, in our test against measurement.", "r²SCAN can choose the wrong magnetic order in a metal."], "caution": "Some of these results are doubtful; see the notes after them.", "values": {"magnetic_order": "ferromagnetic", "kind_of_order_is_decided_in_this_method": false, "net_moment_μB_per_formula_unit": 7.0, "magnetisation_T": 0.88, "site_moments_μB": {"Eu": 6.58, "N": -0.07}, "spin_polarisation_at_fermi_level_percent": 91, "list_of_orders": [{"order": "parallel spins", "energy_meV_per_magnetic_atom": 0}, {"order": "spins opposed in none of the Eu–Eu pairs at 3.78 Å, none at 5.35 Å and half at 6.75 Å", "energy_meV_per_magnetic_atom": 0.6}, {"order": "spins opposed in none of the Eu–Eu pairs at 3.78 Å, none at 5.35 Å and all at 6.75 Å", "energy_meV_per_magnetic_atom": 1.1}, {"order": "spins opposed in half of the Eu–Eu pairs at 3.78 Å, half at 5.35 Å and 1/4 at 6.75 Å", "energy_meV_per_magnetic_atom": 17.6}, {"order": "spins opposed in all of the Eu–Eu pairs at 3.78 Å, none at 5.35 Å and half at 6.75 Å", "energy_meV_per_magnetic_atom": 33}]}, "structure": {"origin_choice": 2, "cell": {"a": 3.782, "c": 25.917}, "sites": [["Li", "8e", 0, 0.25, 0.3063], ["Li", "8e", 0, 0.25, 0.7707], ["Eu", "4a", 0, 0.75, 0.125], ["N", "8e", 0, 0.25, 0.0597]], "relaxed_in": "r²SCAN", "starting_structure": "a calculated one, made by putting other elements into a structure from the Materials Project or the Crystallography Open Database and relaxing it with the learned potential PET-OMat"}, "ground_state": {"method": "r²SCAN", "program": "dft", "energy_above_hull_meV_per_atom": 3}, "notes_on_the_results": {"notes": ["By their coarse meshes of k-points, the list's energies can be several meV off.", "The magnetic order is undecided, since the lowest states are too close to rank with confidence. One of them has opposed spins and no net moment, and the values are for another.", "This is the lowest state found from seven collinear starts. The list's distances and energies, per Eu, are from rougher runs with fewer k-points, on the structure relaxed from parallel spins. With the full k-points, and relaxed only where that promised a gain, the best other state lies 0.3 meV per Eu higher. The list leaves out further states, from +18.9 up.", "It isn't a half-metal: the minority spin has a gap of 1.77 eV, but the Fermi level lies 0.16 eV above it. r²SCAN puts europium's filled 4f states too high, which often closes a gap, and then makes its magnetic order and spin polarisation unreliable. In that functional the crystal's electrons nearly fill whole bands, so the real one may well be a semiconductor."]}}